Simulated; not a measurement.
{"formula": "CrTiTaO6", "space_group": "P-31c", "property": "magnetic ground state among collinear orders", "method": {"name": "r²SCAN+U (U = 1 eV on Cr and 1.4 eV on Ti)", "program": "dft", "known_error": "On oxides and halides with a U in our tests, it told rightly whether a magnet has a net moment or is an antiferromagnet in 158 of 184, missed measured ordered moments by 0.3 μB on average, and gave an order to 10 of 11 that really have none. Its competing phases and elements may have used any of our builds. Put on one zero, their energies agreed within 0.13 meV per atom in nine of ten, but about one magnetic run in fifty ended in another state."}, "notes": ["The moments are spins alone, and a site's is that within a sphere whose radius is about 0.4 of its atom's shortest bond.", "The values with spin–orbit coupling rest on a further run, with no atom moved and the spins started along c. All the others leave it out.", "In our tests on oxides, the gap in r²SCAN with a U missed measured ones by 0.5 eV on average, and was about as often too wide as too narrow."], "caution": "Some of these results are doubtful; see the notes after them.", "structure": {"cell": {"a": 5.049, "c": 8.636}, "sites": [["Cr", "2b", 0, 0, 0], ["Ti", "2c", "1/3", "2/3", 0.25], ["Ta", "2d", "2/3", "1/3", 0.25], ["O", "12i", 0.0028, 0.3386, 0.1291]], "relaxed_in": "r²SCAN+U (U = 1 eV on Cr and 1.4 eV on Ti)", "starting_structure": "a calculated one from the Alexandria database"}, "values": {"magnetic_order": "antiferromagnetic", "kind_of_order_is_decided_in_this_method": true, "net_moment_μB_per_formula_unit": 0.0, "site_moments_μB": {"Cr": [2.49, -2.49]}, "with_spin_orbit": {"sizes_of_spin_moments_μB": {"Cr": 2.49}}, "without_it_on_the_same_k_points": {"sizes_of_spin_moments_μB": {"Cr": 2.49}}, "list_of_orders": [{"order": "the ground state's order (spins opposed in all of the Cr–Cr pairs at 4.32 Å and none at 5.05 Å)", "energy_meV_per_magnetic_atom": -3.3}, {"order": "spins opposed in half of the Cr–Cr pairs at 4.32 Å and none at 5.05 Å", "energy_meV_per_magnetic_atom": -1.6}, {"order": "spins opposed in all of the Cr–Cr pairs at 4.32 Å and 2/3 at 5.05 Å", "energy_meV_per_magnetic_atom": -1.4}, {"order": "spins opposed in half of the Cr–Cr pairs at 4.32 Å and 2/3 at 5.05 Å", "energy_meV_per_magnetic_atom": -1.1}, {"order": "parallel spins", "energy_meV_per_magnetic_atom": 0}]}, "ground_state": {"method": "r²SCAN+U", "program": "dft", "energy_above_hull_meV_per_atom": 106}, "notes_on_the_results": {"notes": ["By their coarse meshes of k-points, the list's energies can be several meV off.", "Another structure of this formula, one from the Materials Project in space group P4_2nm, lies 106 meV per atom below the crystal.", "Spins are opposed in all of the Cr–Cr pairs at 4.32 Å and in none at 5.05 Å. The spins form alternating (001) layers, 4.3 Å apart.", "This is the lowest state found from eight collinear starts. The list's distances and energies, per Cr, are from rougher runs with fewer k-points, on the structure relaxed from parallel spins. With the full k-points, and relaxed only where that promised a gain, this state lies 3.3 meV per Cr below parallel spins. Relaxing this order promised next to no gain, so its structure is the one to which the parallel start relaxed. The list leaves out further states, from +0.4 up."]}}